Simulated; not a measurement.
{"material": "amorphous LaPO₄ on GaN", "family": "amorphous insulators on GaN and silicon carbide", "design": {"channel": "GaN", "host": "P", "guest": "La", "share": 0.5, "nitrogen": 0}, "what": "one periodic stack of amorphous LaPO₄ and GaN(0001), with two interfaces", "formula": "Ga120La18H18N120O81P18", "method": "Quenched from the melt with the learned potential PET-MAD, and partly relaxed in r²SCAN with the channel's inner planes held. The barriers use this stack's line-up, HSE06 edges for the channel, and dielectric-dependent PBE0 edges for the vibrating glass. The channel is two mirrored halves, whose backs are capped with hydrogen and face each other across a gap.", "check_against_measurements": {"summary": "Barriers for holes were compared with 18 photoemission values from three groups, mostly of simple oxides on GaN. A change of insulator within one group's values was 0.63 eV off, against 1.03 eV for predicting no change, but among the metal oxides alone it was hardly better than predicting no change. Barriers for electrons failed the same check (1.6 eV off, no better than no change), and oxynitrides, the interface's own dipole and the other properties are unchecked.", "properties": {"barrier for holes": {"bar": "missed, with an error in a change of 0.63 eV, where 0.5 was allowed and predicting no change gives 1.03", "least_change_taken_as_resolved": "0.65 eV"}}, "failed": {"barrier for electrons": "an error in a change of 1.63 eV, against a bar of 0.50 and 1.60 for predicting no change"}}, "known_limit": "Against 12 measured cases on GaN and SiC, ten of this method's conduction edges were within about 0.8 eV, as often high as low. MgO's was about 3 eV too low, and that of an oxide of Al and Ti 1.5 eV too high. So a change in the barrier for electrons between insulators was no better than predicting none.", "caveats": ["By our own rule, a cell is partly crystallised if its cations' strongest Bragg peak is over half a perfect crystal's. Glassy ones have 0.15 to 0.4 of it, and some lie between.", "The hybrid's gaps of these glasses can miss those of real films by about 2 eV either way. Silica's is 9.9 eV against a measured 8.9 (Afanas'ev and Stesmans, 2000), and MgO's barriers on GaN are 2.3 eV for holes and 0.1 for electrons, against a measured 1.2 and 2.8 (Supardan and colleagues, 2019)."], "against_photoemission": "This very pair wasn't compared. In the check's La₂O₃ on GaN, the barrier for holes is 0.97 eV below one group's measured value. This design may miss by another amount.", "quench_ps": 14.1, "partly_crystallised": false, "strongest_bragg_peak_of_the_cations": 0.207, "barriers_ev": {"electrons": 3.97, "holes": 0.369}, "r2scan_gap_at_one_k_point_ev": 1.486, "largest_force_left_ev_angstrom": 0.073, "structure_from_learned_potential": {"lattice_angstrom": [[9.567, 5.524, 0.0], [-9.567, 5.524, 0.0], [0.0, 0.0, 46.547]], "sites_fractional": [["Ga", 0.9996, 0.4991, 0.6028], ["Ga", 0.1686, 0.8335, 0.6058], ["Ga", 0.0004, 0.9972, 0.6023], ["Ga", 0.1645, 0.3301, 0.6021], ["Ga", 0.3375, 0.6703, 0.6032], ["Ga", 0.332, 0.1622, 0.5996], ["Ga", 0.4997, 0.492, 0.6025], ["Ga", 0.6652, 0.8307, 0.6005], ["Ga", 0.5009, 0.9979, 0.6005], ["Ga", 0.6648, 0.3289, 0.5995], ["Ga", 0.8344, 0.6708, 0.6015], ["Ga", 0.835, 0.163, 0.6021], ["N", 0.1675, 0.6654, 0.5905], ["N", 0.3335, 0.9961, 0.5886], ["N", 0.1661, 0.1652, 0.5884], ["N", 0.3336, 0.4986, 0.5913], ["N", 0.4994, 0.8315, 0.587], ["N", 0.4992, 0.3299, 0.5867], ["N", 0.6623, 0.6613, 0.5889], ["N", 0.834, 0.9969, 0.5885], ["N", 0.6706, 0.1643, 0.5886], ["N", 0.8327, 0.5006, 0.59], ["N", 0.0045, 0.8345, 0.5889], ["N", 0.9989, 0.3329, 0.5889], ["Ga", 0.1672, 0.6673, 0.5478], ["Ga", 0.3327, 0.9985, 0.5467], ["Ga", 0.1662, 0.1663, 0.5465], ["Ga", 0.3336, 0.5002, 0.5475], ["Ga", 0.4996, 0.8328, 0.546], ["Ga", 0.4996, 0.3332, 0.5456], ["Ga", 0.6659, 0.6657, 0.5467], ["Ga", 0.8337, 0.9997, 0.5466], ["Ga", 0.6674, 0.1658, 0.5463], ["Ga", 0.8339, 0.5007, 0.5469], ["Ga", 0.0017, 0.8342, 0.547], ["Ga", 0.9998, 0.3335, 0.5468], ["N", 0.0, 0.5, 0.5332], ["N", 0.1667, 0.8333, 0.5332], ["N", 0.0, 0.0, 0.5332], ["N", 0.1667, 0.3333, 0.5332], ["N", 0.3333, 0.6667, 0.5332], ["N", 0.3333, 0.1667, 0.5332], ["N", 0.5, 0.5, 0.5332], ["N", 0.6667, 0.8333, 0.5332], ["N", 0.5, 0.0, 0.5332], ["N", 0.6667, 0.3333, 0.5332], ["N", 0.8333, 0.6667, 0.5332], ["N", 0.8333, 0.1667, 0.5332], ["Ga", 0.0, 0.5, 0.4912], ["Ga", 0.1667, 0.8333, 0.4912], ["Ga", 0.0, 0.0, 0.4912], ["Ga", 0.1667, 0.3333, 0.4912], ["Ga", 0.3333, 0.6667, 0.4912], ["Ga", 0.3333, 0.1667, 0.4912], ["Ga", 0.5, 0.5, 0.4912], ["Ga", 0.6667, 0.8333, 0.4912], ["Ga", 0.5, 0.0, 0.4912], ["Ga", 0.6667, 0.3333, 0.4912], ["Ga", 0.8333, 0.6667, 0.4912], ["Ga", 0.8333, 0.1667, 0.4912], ["N", 0.1667, 0.6667, 0.4774], ["N", 0.3333, 1.0, 0.4774], ["N", 0.1667, 0.1667, 0.4774], ["N", 0.3333, 0.5, 0.4774], ["N", 0.5, 0.8333, 0.4774], ["N", 0.5, 0.3333, 0.4774], ["N", 0.6667, 0.6667, 0.4774], ["N", 0.8333, 1.0, 0.4774], ["N", 0.6667, 0.1667, 0.4774], ["N", 0.8333, 0.5, 0.4774], ["N", 0.0, 0.8333, 0.4774], ["N", 1.0, 0.3333, 0.4774], ["Ga", 0.1667, 0.6667, 0.4354], ["Ga", 0.3333, 1.0, 0.4354], ["Ga", 0.1667, 0.1667, 0.4354], ["Ga", 0.3333, 0.5, 0.4354], ["Ga", 0.5, 0.8333, 0.4354], ["Ga", 0.5, 0.3333, 0.4354], ["Ga", 0.6667, 0.6667, 0.4354], ["Ga", 0.8333, 1.0, 0.4354], ["Ga", 0.6667, 0.1667, 0.4354], ["Ga", 0.8333, 0.5, 0.4354], ["Ga", 0.0, 0.8333, 0.4354], ["Ga", 1.0, 0.3333, 0.4354], ["N", 0.0, 0.5, 0.4216], ["N", 0.1667, 0.8333, 0.4216], ["N", 0.0, 0.0, 0.4216], ["N", 0.1667, 0.3333, 0.4216], ["N", 0.3333, 0.6667, 0.4216], ["N", 0.3333, 0.1667, 0.4216], ["N", 0.5, 0.5, 0.4216], ["N", 0.6667, 0.8333, 0.4216], ["N", 0.5, 0.0, 0.4216], ["N", 0.6667, 0.3333, 0.4216], ["N", 0.8333, 0.6667, 0.4216], ["N", 0.8333, 0.1667, 0.4216], ["Ga", 0.0, 0.5, 0.3796], ["Ga", 0.1667, 0.8333, 0.3796], ["Ga", 0.0, 0.0, 0.3796], ["Ga", 0.1667, 0.3333, 0.3796], ["Ga", 0.3333, 0.6667, 0.3796], ["Ga", 0.3333, 0.1667, 0.3796], ["Ga", 0.5, 0.5, 0.3796], ["Ga", 0.6667, 0.8333, 0.3796], ["Ga", 0.5, 0.0, 0.3796], ["Ga", 0.6667, 0.3333, 0.3796], ["Ga", 0.8333, 0.6667, 0.3796], ["Ga", 0.8333, 0.1667, 0.3796], ["N", 0.1667, 0.6667, 0.3658], ["N", 0.3333, 1.0, 0.3658], ["N", 0.1667, 0.1667, 0.3658], ["N", 0.3333, 0.5, 0.3658], ["N", 0.5, 0.8333, 0.3658], ["N", 0.5, 0.3333, 0.3658], ["N", 0.6667, 0.6667, 0.3658], ["N", 0.8333, 1.0, 0.3658], ["N", 0.6667, 0.1667, 0.3658], ["N", 0.8333, 0.5, 0.3658], ["N", 0.0, 0.8333, 0.3658], ["N", 1.0, 0.3333, 0.3658], ["H", 0.3333, 1.0, 0.3439], ["H", 0.1667, 0.1667, 0.3439], ["H", 0.3333, 0.5, 0.3439], ["H", 0.5, 0.8333, 0.3439], ["H", 0.6667, 0.6667, 0.3439], ["H", 0.6667, 0.1667, 0.3439], ["H", 0.8333, 0.5, 0.3439], ["H", 0.0, 0.8333, 0.3439], ["H", 1.0, 0.3333, 0.3439], ["Ga", 0.988, 0.4893, 0.9968], ["Ga", 0.1647, 0.8329, 0.9945], ["Ga", 0.9985, 0.9942, 0.0054], ["Ga", 0.1646, 0.3313, 0.0033], ["Ga", 0.326, 0.6638, 0.0014], ["Ga", 0.3352, 0.1659, 0.9992], ["Ga", 0.4954, 0.5023, 0.0018], ["Ga", 0.6656, 0.8318, 0.0023], ["Ga", 0.5041, 0.0005, 0.9983], ["Ga", 0.6645, 0.3341, 0.0002], ["Ga", 0.8316, 0.6618, 0.9972], ["Ga", 0.834, 0.1628, 0.0042], ["N", 0.1576, 0.663, 0.0112], ["N", 0.3333, 0.9979, 0.0117], ["N", 0.1686, 0.1647, 0.0137], ["N", 0.3301, 0.5003, 0.0156], ["N", 0.4963, 0.8293, 0.0133], ["N", 0.4968, 0.3348, 0.0132], ["N", 0.6655, 0.6646, 0.0134], ["N", 0.8308, 0.9952, 0.0169], ["N", 0.6676, 0.1682, 0.0138], ["N", 0.8289, 0.4973, 0.0137], ["N", 0.9998, 0.8264, 0.0132], ["N", 0.9993, 0.3316, 0.0146], ["Ga", 0.1641, 0.6664, 0.0544], ["Ga", 0.3325, 0.9986, 0.0545], ["Ga", 0.1682, 0.1669, 0.0564], ["Ga", 0.3336, 0.5009, 0.057], ["Ga", 0.4994, 0.8331, 0.0558], ["Ga", 0.4997, 0.3333, 0.0558], ["Ga", 0.6678, 0.6664, 0.0557], ["Ga", 0.8327, 0.9992, 0.0578], ["Ga", 0.6659, 0.1669, 0.056], ["Ga", 0.8332, 0.4999, 0.0553], ["Ga", 0.0004, 0.8301, 0.0554], ["Ga", 0.0001, 0.3347, 0.0564], ["N", 0.0, 0.5, 0.0695], ["N", 0.1667, 0.8333, 0.0695], ["N", 0.0, 0.0, 0.0695], ["N", 0.1667, 0.3333, 0.0695], ["N", 0.3333, 0.6667, 0.0695], ["N", 0.3333, 0.1667, 0.0695], ["N", 0.5, 0.5, 0.0695], ["N", 0.6667, 0.8333, 0.0695], ["N", 0.5, 0.0, 0.0695], ["N", 0.6667, 0.3333, 0.0695], ["N", 0.8333, 0.6667, 0.0695], ["N", 0.8333, 0.1667, 0.0695], ["Ga", 0.0, 0.5, 0.1116], ["Ga", 0.1667, 0.8333, 0.1116], ["Ga", 0.0, 0.0, 0.1116], ["Ga", 0.1667, 0.3333, 0.1116], ["Ga", 0.3333, 0.6667, 0.1116], ["Ga", 0.3333, 0.1667, 0.1116], ["Ga", 0.5, 0.5, 0.1116], ["Ga", 0.6667, 0.8333, 0.1116], ["Ga", 0.5, 0.0, 0.1116], ["Ga", 0.6667, 0.3333, 0.1116], ["Ga", 0.8333, 0.6667, 0.1116], ["Ga", 0.8333, 0.1667, 0.1116], ["N", 0.1667, 0.6667, 0.1253], ["N", 0.3333, 1.0, 0.1253], ["N", 0.1667, 0.1667, 0.1253], ["N", 0.3333, 0.5, 0.1253], ["N", 0.5, 0.8333, 0.1253], ["N", 0.5, 0.3333, 0.1253], ["N", 0.6667, 0.6667, 0.1253], ["N", 0.8333, 1.0, 0.1253], ["N", 0.6667, 0.1667, 0.1253], ["N", 0.8333, 0.5, 0.1253], ["N", 0.0, 0.8333, 0.1253], ["N", 1.0, 0.3333, 0.1253], ["Ga", 0.1667, 0.6667, 0.1674], ["Ga", 0.3333, 1.0, 0.1674], ["Ga", 0.1667, 0.1667, 0.1674], ["Ga", 0.3333, 0.5, 0.1674], ["Ga", 0.5, 0.8333, 0.1674], ["Ga", 0.5, 0.3333, 0.1674], ["Ga", 0.6667, 0.6667, 0.1674], ["Ga", 0.8333, 1.0, 0.1674], ["Ga", 0.6667, 0.1667, 0.1674], ["Ga", 0.8333, 0.5, 0.1674], ["Ga", 0.0, 0.8333, 0.1674], ["Ga", 1.0, 0.3333, 0.1674], ["N", 0.0, 0.5, 0.1811], ["N", 0.1667, 0.8333, 0.1811], ["N", 0.0, 0.0, 0.1811], ["N", 0.1667, 0.3333, 0.1811], ["N", 0.3333, 0.6667, 0.1811], ["N", 0.3333, 0.1667, 0.1811], ["N", 0.5, 0.5, 0.1811], ["N", 0.6667, 0.8333, 0.1811], ["N", 0.5, 0.0, 0.1811], ["N", 0.6667, 0.3333, 0.1811], ["N", 0.8333, 0.6667, 0.1811], ["N", 0.8333, 0.1667, 0.1811], ["Ga", 0.0, 0.5, 0.2232], ["Ga", 0.1667, 0.8333, 0.2232], ["Ga", 0.0, 0.0, 0.2232], ["Ga", 0.1667, 0.3333, 0.2232], ["Ga", 0.3333, 0.6667, 0.2232], ["Ga", 0.3333, 0.1667, 0.2232], ["Ga", 0.5, 0.5, 0.2232], ["Ga", 0.6667, 0.8333, 0.2232], ["Ga", 0.5, 0.0, 0.2232], ["Ga", 0.6667, 0.3333, 0.2232], ["Ga", 0.8333, 0.6667, 0.2232], ["Ga", 0.8333, 0.1667, 0.2232], ["N", 0.1667, 0.6667, 0.2369], ["N", 0.3333, 1.0, 0.2369], ["N", 0.1667, 0.1667, 0.2369], ["N", 0.3333, 0.5, 0.2369], ["N", 0.5, 0.8333, 0.2369], ["N", 0.5, 0.3333, 0.2369], ["N", 0.6667, 0.6667, 0.2369], ["N", 0.8333, 1.0, 0.2369], ["N", 0.6667, 0.1667, 0.2369], ["N", 0.8333, 0.5, 0.2369], ["N", 0.0, 0.8333, 0.2369], ["N", 1.0, 0.3333, 0.2369], ["H", 0.3333, 1.0, 0.2589], ["H", 0.1667, 0.1667, 0.2589], ["H", 0.3333, 0.5, 0.2589], ["H", 0.5, 0.8333, 0.2589], ["H", 0.6667, 0.6667, 0.2589], ["H", 0.6667, 0.1667, 0.2589], ["H", 0.8333, 0.5, 0.2589], ["H", 0.0, 0.8333, 0.2589], ["H", 1.0, 0.3333, 0.2589], ["O", 0.8617, 0.1593, 0.6432], ["O", 0.6452, 0.8423, 0.6397], ["O", 0.9042, 0.3252, 0.8359], ["La", 0.0109, 0.1841, 0.8414], ["O", 0.2209, 0.1142, 0.8358], ["P", 0.1569, 0.3582, 0.9003], ["O", 0.2339, 0.7092, 0.9006], ["O", 0.3015, 0.6258, 0.9601], ["La", 0.8359, 0.7241, 0.855], ["O", 0.4574, 0.4709, 0.7876], ["O", 0.8674, 0.0, 0.9211], ["O", 0.71, 0.858, 0.962], ["La", 0.9973, 0.584, 0.9193], ["O", 0.5064, 0.3821, 0.9222], ["La", 0.1716, 0.8651, 0.69], ["O", 0.3448, 0.7941, 0.8057], ["La", 0.2616, 0.6688, 0.8534], ["O", 0.5037, 0.1549, 0.8261], ["P", 0.1682, 0.9889, 0.8561], ["O", 0.6877, 0.4725, 0.7293], ["P", 0.4837, 0.5206, 0.8196], ["O", 0.5387, 0.6379, 0.7428], ["O", 0.9174, 0.0303, 0.804], ["O", 0.9324, 0.781, 0.6893], ["O", 0.9176, 0.8029, 0.8043], ["O", 0.8165, 0.6434, 0.9588], ["O", 0.5068, 0.8689, 0.8568], ["P", 0.3967, 0.9307, 0.7463], ["O", 0.6744, 0.6502, 0.6795], ["O", 0.1974, 0.3589, 0.9636], ["O", 0.6201, 0.3066, 0.9604], ["O", 0.6591, 0.2379, 0.7331], ["O", 0.3825, 0.7121, 0.6427], ["P", 0.9528, 0.9373, 0.7859], ["La", 0.367, 0.2125, 0.7949], ["La", 0.9247, 0.4532, 0.7401], ["O", 0.4602, 0.5284, 0.9612], ["O", 0.5003, 0.4367, 0.6418], ["O", 0.4991, 0.1604, 0.9178], ["La", 0.7622, 0.2216, 0.9293], ["O", 0.9999, 0.1657, 0.6866], ["P", 0.9991, 0.1653, 0.6527], ["O", 0.674, 0.8077, 0.8818], ["O", 0.6616, 0.5523, 0.8787], ["O", 0.534, 0.8721, 0.6844], ["P", 0.4913, 0.297, 0.6509], ["P", 0.1328, 0.1924, 0.7076], ["O", 0.1751, 0.8443, 0.6443], ["La", 0.3783, 0.6488, 0.7716], ["O", 0.3755, 0.0158, 0.7702], ["P", 0.5182, 0.8446, 0.6527], ["O", 0.9329, 0.4348, 0.9601], ["O", 0.041, 0.5945, 0.6928], ["La", 0.6192, 0.1308, 0.688], ["La", 0.4895, 0.4912, 0.7071], ["O", 0.3546, 0.184, 0.9579], ["O", 0.7786, 0.3858, 0.9014], ["La", 0.0816, 0.9733, 0.9195], ["P", 0.8467, 0.9907, 0.9529], ["O", 0.0115, 0.5518, 0.8656], ["La", 0.5592, 0.0072, 0.8116], ["P", 0.0815, 0.3032, 0.7636], ["O", 0.174, 0.8486, 0.9546], ["P", 0.4919, 0.2608, 0.9398], ["O", 0.4118, 0.9979, 0.7163], ["P", 0.646, 0.9261, 0.8743], ["O", 0.1093, 0.0011, 0.7787], ["O", 0.8574, 0.8797, 0.7598], ["O", 0.8159, 0.5378, 0.6672], ["O", 0.1507, 0.219, 0.9026], ["O", 0.453, 0.3916, 0.8369], ["O", 0.809, 0.493, 0.8336], ["O", 0.2479, 0.3345, 0.6996], ["O", 0.0035, 0.0368, 0.6419], ["O", 0.0771, 0.1953, 0.7386], ["La", 0.3838, 0.9024, 0.9246], ["O", 0.2601, 0.7848, 0.744], ["O", 0.9459, 0.6345, 0.7606], ["O", 0.1441, 0.854, 0.8414], ["O", 0.9251, 0.7512, 0.9042], ["O", 0.5389, 0.0031, 0.9606], ["O", 0.8544, 0.1246, 0.9651], ["O", 0.5024, 0.2821, 0.6829], ["O", 0.6367, 0.6409, 0.8199], ["O", 0.5176, 0.909, 0.7553], ["O", 0.1517, 0.2859, 0.7898], ["O", 0.6413, 0.3562, 0.7772], ["O", 0.1627, 0.4516, 0.7503], ["O", 0.0242, 0.9719, 0.8659], ["La", 0.6795, 0.6431, 0.9232], ["P", 0.9304, 0.4927, 0.6721], ["O", 0.5178, 0.9797, 0.6403], ["O", 0.6256, 0.9974, 0.9009], ["O", 0.8435, 0.7354, 0.6383], ["O", 0.3858, 0.5789, 0.8245], ["O", 0.3538, 0.1737, 0.6395], ["P", 0.6016, 0.3291, 0.7455], ["La", 0.7296, 0.636, 0.7706], ["La", 0.1331, 0.7909, 0.7899], ["O", 0.1541, 0.071, 0.704], ["O", 0.0303, 0.3596, 0.9122], ["O", 0.1881, 0.4113, 0.8693], ["O", 0.976, 0.9867, 0.9654], ["O", 0.1264, 0.2996, 0.6417], ["O", 0.7603, 0.0348, 0.854], ["La", 0.5944, 0.3317, 0.8699], ["O", 0.6178, 0.286, 0.6384], ["O", 0.9311, 0.2677, 0.7665], ["O", 0.9876, 0.4859, 0.6427], ["O", 0.257, 0.0126, 0.8832], ["P", 0.9396, 0.4783, 0.8372], ["P", 0.8168, 0.6857, 0.6696], ["P", 0.3127, 0.4966, 0.9515], ["O", 0.2989, 0.4791, 0.918], ["O", 0.4473, 0.2811, 0.7411], ["O", 0.8517, 0.3505, 0.6868], ["O", 0.0545, 0.563, 0.8141]]}, "structure_after_r2scan": {"lattice_angstrom": [[9.567, 5.524, 0.0], [-9.567, 5.524, 0.0], [0.0, 0.0, 46.547]], "sites_fractional": [["Ga", 0.0009, 0.5007, 0.6033], ["Ga", 0.1693, 0.8349, 0.6065], ["Ga", 0.0006, 0.9975, 0.6031], ["Ga", 0.1652, 0.3312, 0.6025], ["Ga", 0.3383, 0.6719, 0.6038], ["Ga", 0.3327, 0.1632, 0.6004], ["Ga", 0.5008, 0.4933, 0.6028], ["Ga", 0.6663, 0.8321, 0.6013], ["Ga", 0.5014, 0.9992, 0.601], ["Ga", 0.6656, 0.3301, 0.6], ["Ga", 0.8358, 0.6723, 0.6018], ["Ga", 0.8359, 0.1643, 0.6026], ["N", 0.1686, 0.6666, 0.5906], ["N", 0.3347, 0.9978, 0.5888], ["N", 0.1668, 0.166, 0.5887], ["N", 0.3344, 0.4999, 0.5913], ["N", 0.5005, 0.8329, 0.5872], ["N", 0.4999, 0.3309, 0.5868], ["N", 0.6632, 0.6628, 0.589], ["N", 0.8348, 0.9981, 0.5887], ["N", 0.6716, 0.1655, 0.5887], ["N", 0.8337, 0.5018, 0.59], ["N", 0.0055, 0.8361, 0.5888], ["N", 0.9997, 0.3341, 0.589], ["Ga", 0.1674, 0.6677, 0.5481], ["Ga", 0.3327, 0.9987, 0.5471], ["Ga", 0.1663, 0.1663, 0.5469], ["Ga", 0.3336, 0.5005, 0.5478], ["Ga", 0.4997, 0.833, 0.5463], ["Ga", 0.4996, 0.3332, 0.5459], ["Ga", 0.6659, 0.666, 0.547], ["Ga", 0.8339, 0.9998, 0.547], ["Ga", 0.6675, 0.1659, 0.5467], ["Ga", 0.834, 0.501, 0.5472], ["Ga", 0.0021, 0.8347, 0.5473], ["Ga", 0.9998, 0.3337, 0.5471], ["N", 0.0, 0.5, 0.5332], ["N", 0.1667, 0.8333, 0.5332], ["N", 0.0, 0.0, 0.5332], ["N", 0.1667, 0.3333, 0.5332], ["N", 0.3333, 0.6667, 0.5332], ["N", 0.3333, 0.1667, 0.5332], ["N", 0.5, 0.5, 0.5332], ["N", 0.6667, 0.8333, 0.5332], ["N", 0.5, 0.0, 0.5332], ["N", 0.6667, 0.3333, 0.5332], ["N", 0.8333, 0.6667, 0.5332], ["N", 0.8333, 0.1667, 0.5332], ["Ga", 0.0, 0.5, 0.4912], ["Ga", 0.1667, 0.8333, 0.4912], ["Ga", 0.0, 0.0, 0.4912], ["Ga", 0.1667, 0.3333, 0.4912], ["Ga", 0.3333, 0.6667, 0.4912], ["Ga", 0.3333, 0.1667, 0.4912], ["Ga", 0.5, 0.5, 0.4912], ["Ga", 0.6667, 0.8333, 0.4912], ["Ga", 0.5, 0.0, 0.4912], ["Ga", 0.6667, 0.3333, 0.4912], ["Ga", 0.8333, 0.6667, 0.4912], ["Ga", 0.8333, 0.1667, 0.4912], ["N", 0.1667, 0.6667, 0.4774], ["N", 0.3333, 1.0, 0.4774], ["N", 0.1667, 0.1667, 0.4774], ["N", 0.3333, 0.5, 0.4774], ["N", 0.5, 0.8333, 0.4774], ["N", 0.5, 0.3333, 0.4774], ["N", 0.6667, 0.6667, 0.4774], ["N", 0.8333, 1.0, 0.4774], ["N", 0.6667, 0.1667, 0.4774], ["N", 0.8333, 0.5, 0.4774], ["N", 0.0, 0.8333, 0.4774], ["N", 1.0, 0.3333, 0.4774], ["Ga", 0.1667, 0.6667, 0.4354], ["Ga", 0.3333, 1.0, 0.4354], ["Ga", 0.1667, 0.1667, 0.4354], ["Ga", 0.3333, 0.5, 0.4354], ["Ga", 0.5, 0.8333, 0.4354], ["Ga", 0.5, 0.3333, 0.4354], ["Ga", 0.6667, 0.6667, 0.4354], ["Ga", 0.8333, 1.0, 0.4354], ["Ga", 0.6667, 0.1667, 0.4354], ["Ga", 0.8333, 0.5, 0.4354], ["Ga", 0.0, 0.8333, 0.4354], ["Ga", 1.0, 0.3333, 0.4354], ["N", 0.0, 0.5, 0.4216], ["N", 0.1667, 0.8333, 0.4216], ["N", 0.0, 0.0, 0.4216], ["N", 0.1667, 0.3333, 0.4216], ["N", 0.3333, 0.6667, 0.4216], ["N", 0.3333, 0.1667, 0.4216], ["N", 0.5, 0.5, 0.4216], ["N", 0.6667, 0.8333, 0.4216], ["N", 0.5, 0.0, 0.4216], ["N", 0.6667, 0.3333, 0.4216], ["N", 0.8333, 0.6667, 0.4216], ["N", 0.8333, 0.1667, 0.4216], ["Ga", 0.0, 0.5, 0.3796], ["Ga", 0.1667, 0.8333, 0.3796], ["Ga", 0.0, 0.0, 0.3796], ["Ga", 0.1667, 0.3333, 0.3796], ["Ga", 0.3333, 0.6667, 0.3796], ["Ga", 0.3333, 0.1667, 0.3796], ["Ga", 0.5, 0.5, 0.3796], ["Ga", 0.6667, 0.8333, 0.3796], ["Ga", 0.5, 0.0, 0.3796], ["Ga", 0.6667, 0.3333, 0.3796], ["Ga", 0.8333, 0.6667, 0.3796], ["Ga", 0.8333, 0.1667, 0.3796], ["N", 0.1667, 0.6667, 0.3658], ["N", 0.3333, 1.0, 0.3658], ["N", 0.1667, 0.1667, 0.3658], ["N", 0.3333, 0.5, 0.3658], ["N", 0.5, 0.8333, 0.3658], ["N", 0.5, 0.3333, 0.3658], ["N", 0.6667, 0.6667, 0.3658], ["N", 0.8333, 1.0, 0.3658], ["N", 0.6667, 0.1667, 0.3658], ["N", 0.8333, 0.5, 0.3658], ["N", 0.0, 0.8333, 0.3658], ["N", 1.0, 0.3333, 0.3658], ["H", 0.3333, 1.0, 0.3439], ["H", 0.1667, 0.1667, 0.3439], ["H", 0.3333, 0.5, 0.3439], ["H", 0.5, 0.8333, 0.3439], ["H", 0.6667, 0.6667, 0.3439], ["H", 0.6667, 0.1667, 0.3439], ["H", 0.8333, 0.5, 0.3439], ["H", 0.0, 0.8333, 0.3439], ["H", 1.0, 0.3333, 0.3439], ["Ga", 0.9905, 0.4937, 0.9967], ["Ga", 0.1654, 0.8364, 0.994], ["Ga", 0.999, 0.9969, 0.0049], ["Ga", 0.1659, 0.3331, 0.0028], ["Ga", 0.3264, 0.6659, 0.0014], ["Ga", 0.3377, 0.1683, 0.9985], ["Ga", 0.4966, 0.5057, 0.0017], ["Ga", 0.6664, 0.8343, 0.0018], ["Ga", 0.5025, 0.0009, 0.9985], ["Ga", 0.6663, 0.3366, 0.0002], ["Ga", 0.8319, 0.6636, 0.9973], ["Ga", 0.8333, 0.1659, 0.0044], ["N", 0.1592, 0.6668, 0.0115], ["N", 0.3332, 0.0004, 0.0121], ["N", 0.1703, 0.1667, 0.0135], ["N", 0.3304, 0.5018, 0.0158], ["N", 0.4973, 0.8303, 0.0136], ["N", 0.498, 0.3376, 0.0131], ["N", 0.6662, 0.6676, 0.0136], ["N", 0.8315, 0.9978, 0.0167], ["N", 0.6669, 0.1696, 0.0141], ["N", 0.8302, 0.4993, 0.0139], ["N", 0.0002, 0.8296, 0.0131], ["N", 0.0006, 0.3338, 0.0145], ["Ga", 0.1642, 0.667, 0.0542], ["Ga", 0.3323, 0.9989, 0.0543], ["Ga", 0.1685, 0.1672, 0.056], ["Ga", 0.3335, 0.501, 0.0568], ["Ga", 0.4995, 0.8331, 0.0556], ["Ga", 0.4997, 0.3337, 0.0555], ["Ga", 0.6678, 0.6669, 0.0555], ["Ga", 0.8326, 0.9993, 0.0575], ["Ga", 0.6656, 0.167, 0.0559], ["Ga", 0.8332, 0.5002, 0.0552], ["Ga", 0.0004, 0.8305, 0.055], ["Ga", 0.0005, 0.3351, 0.0561], ["N", 0.0, 0.5, 0.0695], ["N", 0.1667, 0.8333, 0.0695], ["N", 0.0, 0.0, 0.0695], ["N", 0.1667, 0.3333, 0.0695], ["N", 0.3333, 0.6667, 0.0695], ["N", 0.3333, 0.1667, 0.0695], ["N", 0.5, 0.5, 0.0695], ["N", 0.6667, 0.8333, 0.0695], ["N", 0.5, 0.0, 0.0695], ["N", 0.6667, 0.3333, 0.0695], ["N", 0.8333, 0.6667, 0.0695], ["N", 0.8333, 0.1667, 0.0695], ["Ga", 0.0, 0.5, 0.1116], ["Ga", 0.1667, 0.8333, 0.1116], ["Ga", 0.0, 0.0, 0.1116], ["Ga", 0.1667, 0.3333, 0.1116], ["Ga", 0.3333, 0.6667, 0.1116], ["Ga", 0.3333, 0.1667, 0.1116], ["Ga", 0.5, 0.5, 0.1116], ["Ga", 0.6667, 0.8333, 0.1116], ["Ga", 0.5, 0.0, 0.1116], ["Ga", 0.6667, 0.3333, 0.1116], ["Ga", 0.8333, 0.6667, 0.1116], ["Ga", 0.8333, 0.1667, 0.1116], ["N", 0.1667, 0.6667, 0.1253], ["N", 0.3333, 1.0, 0.1253], ["N", 0.1667, 0.1667, 0.1253], ["N", 0.3333, 0.5, 0.1253], ["N", 0.5, 0.8333, 0.1253], ["N", 0.5, 0.3333, 0.1253], ["N", 0.6667, 0.6667, 0.1253], ["N", 0.8333, 1.0, 0.1253], ["N", 0.6667, 0.1667, 0.1253], ["N", 0.8333, 0.5, 0.1253], ["N", 0.0, 0.8333, 0.1253], ["N", 1.0, 0.3333, 0.1253], ["Ga", 0.1667, 0.6667, 0.1674], ["Ga", 0.3333, 1.0, 0.1674], ["Ga", 0.1667, 0.1667, 0.1674], ["Ga", 0.3333, 0.5, 0.1674], ["Ga", 0.5, 0.8333, 0.1674], ["Ga", 0.5, 0.3333, 0.1674], ["Ga", 0.6667, 0.6667, 0.1674], ["Ga", 0.8333, 1.0, 0.1674], ["Ga", 0.6667, 0.1667, 0.1674], ["Ga", 0.8333, 0.5, 0.1674], ["Ga", 0.0, 0.8333, 0.1674], ["Ga", 1.0, 0.3333, 0.1674], ["N", 0.0, 0.5, 0.1811], ["N", 0.1667, 0.8333, 0.1811], ["N", 0.0, 0.0, 0.1811], ["N", 0.1667, 0.3333, 0.1811], ["N", 0.3333, 0.6667, 0.1811], ["N", 0.3333, 0.1667, 0.1811], ["N", 0.5, 0.5, 0.1811], ["N", 0.6667, 0.8333, 0.1811], ["N", 0.5, 0.0, 0.1811], ["N", 0.6667, 0.3333, 0.1811], ["N", 0.8333, 0.6667, 0.1811], ["N", 0.8333, 0.1667, 0.1811], ["Ga", 0.0, 0.5, 0.2232], ["Ga", 0.1667, 0.8333, 0.2232], ["Ga", 0.0, 0.0, 0.2232], ["Ga", 0.1667, 0.3333, 0.2232], ["Ga", 0.3333, 0.6667, 0.2232], ["Ga", 0.3333, 0.1667, 0.2232], ["Ga", 0.5, 0.5, 0.2232], ["Ga", 0.6667, 0.8333, 0.2232], ["Ga", 0.5, 0.0, 0.2232], ["Ga", 0.6667, 0.3333, 0.2232], ["Ga", 0.8333, 0.6667, 0.2232], ["Ga", 0.8333, 0.1667, 0.2232], ["N", 0.1667, 0.6667, 0.2369], ["N", 0.3333, 1.0, 0.2369], ["N", 0.1667, 0.1667, 0.2369], ["N", 0.3333, 0.5, 0.2369], ["N", 0.5, 0.8333, 0.2369], ["N", 0.5, 0.3333, 0.2369], ["N", 0.6667, 0.6667, 0.2369], ["N", 0.8333, 1.0, 0.2369], ["N", 0.6667, 0.1667, 0.2369], ["N", 0.8333, 0.5, 0.2369], ["N", 0.0, 0.8333, 0.2369], ["N", 1.0, 0.3333, 0.2369], ["H", 0.3333, 1.0, 0.2589], ["H", 0.1667, 0.1667, 0.2589], ["H", 0.3333, 0.5, 0.2589], ["H", 0.5, 0.8333, 0.2589], ["H", 0.6667, 0.6667, 0.2589], ["H", 0.6667, 0.1667, 0.2589], ["H", 0.8333, 0.5, 0.2589], ["H", 0.0, 0.8333, 0.2589], ["H", 1.0, 0.3333, 0.2589], ["O", 0.8631, 0.1631, 0.6434], ["O", 0.6464, 0.8466, 0.64], ["O", 0.9191, 0.3507, 0.8395], ["La", 0.0227, 0.2049, 0.8418], ["O", 0.2328, 0.1478, 0.8375], ["P", 0.1661, 0.3818, 0.8988], ["O", 0.2422, 0.7262, 0.9002], ["O", 0.2967, 0.6243, 0.9609], ["La", 0.8442, 0.7384, 0.8548], ["O", 0.4696, 0.4909, 0.7867], ["O", 0.8699, 0.0173, 0.9211], ["O", 0.7132, 0.8641, 0.9617], ["La", 0.0071, 0.6079, 0.9197], ["O", 0.5136, 0.3949, 0.9244], ["La", 0.1741, 0.8734, 0.6912], ["O", 0.3516, 0.8085, 0.8045], ["La", 0.2686, 0.6894, 0.8523], ["O", 0.5087, 0.1717, 0.8261], ["P", 0.1825, 0.016, 0.8558], ["O", 0.6944, 0.4883, 0.7282], ["P", 0.4952, 0.5421, 0.8185], ["O", 0.5445, 0.6528, 0.7415], ["O", 0.927, 0.0463, 0.8054], ["O", 0.9353, 0.7891, 0.6889], ["O", 0.927, 0.8189, 0.8042], ["O", 0.8133, 0.6456, 0.9593], ["O", 0.5144, 0.8879, 0.8561], ["P", 0.4044, 0.949, 0.7455], ["O", 0.6779, 0.6559, 0.6784], ["O", 0.2033, 0.3596, 0.9633], ["O", 0.6294, 0.3108, 0.9608], ["O", 0.6638, 0.252, 0.7325], ["O", 0.384, 0.7152, 0.643], ["P", 0.9637, 0.9563, 0.7866], ["La", 0.3749, 0.2326, 0.7948], ["La", 0.9275, 0.4668, 0.7411], ["O", 0.4643, 0.5389, 0.9619], ["O", 0.5029, 0.4413, 0.6418], ["O", 0.516, 0.1787, 0.9168], ["La", 0.7817, 0.2427, 0.9264], ["O", 0.0001, 0.17, 0.6868], ["P", 0.0008, 0.1694, 0.6531], ["O", 0.6814, 0.8257, 0.8812], ["O", 0.6676, 0.5684, 0.8788], ["O", 0.5343, 0.8754, 0.6847], ["P", 0.4944, 0.3022, 0.6512], ["P", 0.1347, 0.2009, 0.7081], ["O", 0.1781, 0.8493, 0.6445], ["La", 0.3835, 0.6627, 0.7706], ["O", 0.3855, 0.0348, 0.7695], ["P", 0.5191, 0.8489, 0.6531], ["O", 0.9412, 0.4471, 0.96], ["O", 0.0478, 0.6048, 0.6927], ["La", 0.6277, 0.1399, 0.6888], ["La", 0.4915, 0.5012, 0.707], ["O", 0.3643, 0.1863, 0.9575], ["O", 0.7892, 0.4099, 0.9018], ["La", 0.085, 0.9931, 0.9185], ["P", 0.8461, 0.001, 0.9527], ["O", 0.0157, 0.5884, 0.865], ["La", 0.563, 0.0237, 0.8106], ["P", 0.0866, 0.3183, 0.7636], ["O", 0.1718, 0.8544, 0.9545], ["P", 0.5037, 0.2713, 0.94], ["O", 0.4187, 0.0158, 0.7154], ["P", 0.6538, 0.9441, 0.8736], ["O", 0.1217, 0.0224, 0.7804], ["O", 0.8715, 0.9032, 0.7601], ["O", 0.8228, 0.546, 0.6667], ["O", 0.1487, 0.2371, 0.8988], ["O", 0.4652, 0.4146, 0.8363], ["O", 0.8086, 0.5038, 0.8334], ["O", 0.2487, 0.3418, 0.6991], ["O", 0.0051, 0.0408, 0.6423], ["O", 0.0796, 0.2082, 0.7386], ["La", 0.3899, 0.9226, 0.9227], ["O", 0.2666, 0.8044, 0.7429], ["O", 0.9544, 0.6544, 0.7594], ["O", 0.1722, 0.8901, 0.8397], ["O", 0.9283, 0.7716, 0.9054], ["O", 0.5273, 0.9956, 0.9611], ["O", 0.8452, 0.1299, 0.9654], ["O", 0.5063, 0.2901, 0.6831], ["O", 0.6482, 0.6623, 0.8191], ["O", 0.5252, 0.9269, 0.7541], ["O", 0.1614, 0.3048, 0.7893], ["O", 0.6551, 0.376, 0.7761], ["O", 0.1658, 0.4661, 0.7498], ["O", 0.0332, 0.986, 0.8652], ["La", 0.6823, 0.6542, 0.923], ["P", 0.9373, 0.5013, 0.6723], ["O", 0.5186, 0.9835, 0.6406], ["O", 0.6319, 0.0135, 0.9005], ["O", 0.8487, 0.7427, 0.6378], ["O", 0.3965, 0.5995, 0.8233], ["O", 0.3562, 0.179, 0.6399], ["P", 0.6095, 0.3465, 0.7448], ["La", 0.7402, 0.658, 0.7692], ["La", 0.1425, 0.81, 0.7891], ["O", 0.1555, 0.0787, 0.7054], ["O", 0.0435, 0.3865, 0.9118], ["O", 0.2023, 0.4435, 0.8688], ["O", 0.9774, 0.0007, 0.9652], ["O", 0.1283, 0.3034, 0.642], ["O", 0.769, 0.0555, 0.8541], ["La", 0.5997, 0.3474, 0.869], ["O", 0.6202, 0.2903, 0.6387], ["O", 0.9364, 0.2816, 0.7675], ["O", 0.9943, 0.4924, 0.6429], ["O", 0.2669, 0.0381, 0.8837], ["P", 0.945, 0.5003, 0.8377], ["P", 0.8209, 0.6922, 0.6692], ["P", 0.3157, 0.5009, 0.9517], ["O", 0.3078, 0.4886, 0.9182], ["O", 0.455, 0.2988, 0.7412], ["O", 0.8581, 0.3595, 0.687], ["O", 0.0562, 0.581, 0.8137]]}, "definitions": "The barrier for holes is the channel's valence edge less the insulator's, and that for electrons is the insulator's conduction edge less the channel's. By our own rule, the glass's valence edge passes over one filled level for every 20 anions, which in oxides usually puts it 0.2 to 0.7 eV under the highest, and with nitrogen can put it further. Its conduction edge passes over up to as many empty levels that are spread over fewer than ten atoms.", "run_times": ["r²SCAN and HSE06 on the channel's crystal (4 atoms): 11 s on 16 vCPUs (Intel Xeon).", "melt, quench and vibrations of the glass with PET-MAD, 6 runs (102 atoms): 2,076 to 2,611 s each on 4 vCPUs (AMD EPYC).", "r²SCAN relaxation of the glass in the DFT code, 6 runs (102 atoms): 250 to 768 s each on 16 vCPUs (AMD EPYC, Intel Xeon).", "levels of the glass in the DFT code, once with HSE06 and twice with dielectric-dependent PBE0, 6 runs (102 atoms): 249 to 305 s each on 16 vCPUs (AMD EPYC).", "melt and quench of the insulator on the channel with PET-MAD, 10 runs (285 atoms): 824 to 2,531 s each on 16 vCPUs (AMD EPYC, Intel Xeon).", "r²SCAN relaxation of the stack in the DFT code, 10 runs (375 atoms): 431 to 1,050 s each on 16 vCPUs (AMD EPYC, Intel Xeon)."]}